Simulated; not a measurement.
{"formula": "Yb2GaAsO6", "space_group": "C2/m", "property": "magnetic ground state among collinear orders", "method": {"name": "r²SCAN", "program": "dft", "known_error": "On compounds of Ce, Yb and the actinides in our tests, it told rightly whether a magnet has a net moment or is an antiferromagnet in 29 of 41, and gave moments to 30 of 43 that have no magnetic order. Its competing phases and elements may have used any of our builds. Put on one zero, their energies agreed within 0.13 meV per atom in nine of ten, but about one magnetic run in fifty ended in another state."}, "notes": ["The moments are spins alone, and a site's is that within a sphere whose radius is about 0.4 of its atom's shortest bond.", "The values with spin–orbit coupling rest on a further run, with no atom moved and the spins started along c. All the others leave it out.", "r²SCAN binds trivalent Yb too weakly, by about 0.6 eV for each Yb atom beyond its usual error, and divalent YbCl₂ by 0.4, in our tests against measurement. It also puts Yb's filled 4f levels too high, which narrows the gap of a compound of divalent Yb or closes it.", "r²SCAN can give a metal moments that are too large, or that the real one lacks, and can choose the wrong order."], "caution": "Some of these results are doubtful; see the notes after them.", "structure": {"cell": {"a": 9.35, "b": 5.38, "c": 5.421, "beta": 125.18}, "sites": [["Yb", "4i", 0.2496, 0, 0.7332], ["Ga", "2a", 0, 0, 0], ["As", "2d", 0, 0.5, 0.5], ["O", "4i", 0.2557, 0, 0.1634], ["O", "8j", 0.0522, 0.2523, 0.3074]], "relaxed_in": "r²SCAN", "starting_structure": "a calculated one from the Alexandria database"}, "values": {"magnetic_order": "antiferromagnetic", "kind_of_order_is_decided_in_this_method": true, "net_moment_μB_per_formula_unit": 0.0, "site_moments_μB": {"Yb": [0.35, -0.35]}, "with_spin_orbit": {"sizes_of_spin_moments_μB": {"Yb": 0.22}}, "without_it_on_the_same_k_points": {"sizes_of_spin_moments_μB": {"Yb": 0.35}}, "list_of_orders_from_another_structure_or_filling": [{"order": "spins opposed in half of the Yb–Yb pairs at 3.76 Å, half at 3.87 Å, half at 5.32 Å and half at 5.40 Å", "energy_meV_per_magnetic_atom": -13.0}, {"order": "spins opposed in half of the Yb–Yb pairs at 3.76 Å, none at 3.87 Å, all at 5.32 Å and half at 5.40 Å", "energy_meV_per_magnetic_atom": -12.9}, {"order": "spins opposed in half of the Yb–Yb pairs at 3.76 Å, all at 3.87 Å, all at 5.32 Å and half at 5.40 Å", "energy_meV_per_magnetic_atom": -11.6}, {"order": "parallel spins (0.2 μB on Yb)", "energy_meV_per_magnetic_atom": 0}, {"order": "the ground state's order (spins opposed in all of the Yb–Yb pairs at 3.76 Å, all at 3.87 Å, none at 5.32 Å and none at 5.40 Å)", "energy_meV_per_magnetic_atom": 0.2}]}, "ground_state": {"method": "r²SCAN", "program": "dft", "energy_above_hull_meV_per_atom": 248}, "notes_on_the_results": {"notes": ["By their coarse meshes of k-points, the list's energies can be several meV off.", "The runs in the list of orders had another structure, spin state or filling of the orbitals than the ground state, so their energies don't measure the coupling of its spins.", "The crystal's relaxation began in space group I4/m with 10 atoms in the primitive cell, and didn't keep that symmetry.", "Spins are opposed in all of the Yb–Yb pairs at 3.69 Å and in all at 3.83 Å. The spins form alternating (110) layers, 2.2 Å apart. The pairs that O bridges at over 140° are Yb–O–Yb at 5.39 Å (155 to 169°) and 5.41 Å (169°), all parallel.", "This is the lowest state found from 13 collinear starts. The list's distances and energies, per Yb, are from rougher runs with fewer k-points, on the structure to which parallel spins first relaxed. With the two compared states relaxed and with the full k-points, this state lies 5.3 meV per Yb below parallel spins. The order that is lowest in the list ends 5.0 meV per Yb above this one. The list leaves out further states, from +1.4 up.", "Parallel spins gain 88 meV per Yb on leaving the crystal's symmetry, under which the electrons share a degenerate level's orbitals equally. That comes from filling some of those orbitals rather than others, together with the distortion, and mostly from the filling if the atoms hardly move. The comparison of the orders allows for it.", "Spin–orbit coupling, which the search of orders leaves out, splits an f shell's levels by itself, so the real crystal may gain nothing by distorting.", "With an open 4f shell on Yb, the crystal may really have a gap: in our tests r²SCAN left none in NaYbS₂, to which HSE06 gave 2.2 eV."]}}